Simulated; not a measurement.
{"formula": "Y2RuAlC", "space_group": "P4/mmm", "property": "Mössbauer parameters", "of": {"nucleus": "99Ru"}, "method": {"name": "r²SCAN", "program": "dft", "known_error": "In our tests its isomer shifts missed 11 measured ones by 0.06 mm/s on average, of a range of 1.9."}, "notes": ["The parameters are for atoms at rest. Velocities are for the γ ray of 89.4 keV. The coupling is eQVzz, for the excited level's tabulated quadrupole moment Q of +231 mb (Stone, IAEA, INDC(NDS)-0833, 2021).", "The isomer shift is against Ru metal, from the density at the nucleus by a straight line that is fitted to the measured shifts of 11 sites. Four of those are complex ions, which we calculated in salts of our own choice. We haven't compared this nucleus's calculated couplings with measured ones."], "structure": {"cell": {"a": 4.951, "c": 3.897}, "sites": [["Y", "2e", 0, 0.5, 0.5], ["Ru", "1a", 0, 0, 0], ["Al", "1c", 0.5, 0.5, 0], ["C", "1b", 0, 0, 0.5]], "relaxed_in": "r²SCAN", "starting_structure": "a calculated one from the Alexandria database"}, "values": {"sites": {"Ru": {"isomer_shift_mm_per_s": -0.12, "quadrupole_coupling_mm_per_s": -1.73, "Vzz_1e21_V_per_m2": -22.4, "asymmetry": 0, "Vzz_axis": "along c (towards a neighbouring C)"}}}, "ground_state": {"method": "r²SCAN", "program": "dft", "energy_above_hull_meV_per_atom": 95, "magnetic_order": "none"}, "notes_on_the_results": {"notes": ["By Löwdin's projections, Ru's d orbitals hold 7.13 electrons, and dxy + dx²−y² − (dxz + dyz)/2 − dz² is +0.59, with z along the axis of Vzz. These counts move charge from anions to cations, so they compare only between sites with like neighbours, and to about 0.03 electron. A positive imbalance makes Vzz more positive, but uneven p orbitals, which aren't counted, often outweigh it."]}, "run_times": {"this_property": ["r²SCAN single point with electric field gradients, 2 runs (5 atoms): 15 s (4,032 k-points) and 16 s (1,936 k-points) on 4 vCPUs.", "r²SCAN single point (5 atoms, 882 k-points): 12 s on 4 vCPUs (Intel Xeon).", "Together these used 2.9 vCPU-minutes."]}}